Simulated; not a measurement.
{"material": "amorphous SiO₂/largely crystalline HfO₂ with an oxide layer of 50% Al and 50% Be, at 3.6×10¹⁴ cations/cm²", "family": "thinner and thicker dipole layers between amorphous silica and largely crystalline hafnia", "design": {"dopant": "Be", "codopant": "Al", "share": 50, "cations": 4}, "added_cations_1e14_per_cm2": {"Al": 1.81, "Be": 1.81}, "method": "Learned potentials made this structure. NEP89 quenched the two films, and PET-MAD relaxed them, and then, with every mass set to 25 u, melted the middle of the stack at 5000 K, held it at 3200 K for 4.5 ps, cooled it to 1400 K in 9 ps and then to 100 K, and relaxed it. r²SCAN at 500 eV (PAW, Γ point, dipole correction) then relaxed it for up to 12 steps, towards 0.12 eV/Å. Atoms tagged 0 stayed where the potentials put them, and those tagged 2 moved as one body. The undoped stacks' and crystalline oxides' values were calculated beforehand in the DFT code, with the same PAW files. A threshold shift is the vacuum step of a blank, which is the same stack with a layer of HfO₂, less this stack's. The blank's layer has as many cations as this one. What HSE06 adds to the blank is taken from a blank with eight. No cell was tested for whether bonds still join the silica to the hafnia.", "check_against_measurements": "At this dose the method failed its check. With La, Al and Y, mean shifts from the blank were 0.165 V off, where predicting no shift gives 0.166, though the three came out in the measured order. From the stack with no layer, which wasn't the check's zero, they were 0.05 V off. The measured values were interpolated or scaled from other doses, and the other elements and quantities are unchecked at this one. Measured with Al alone, in other stacks: +40 mV for each 10¹⁴/cm² (Suarez-Segovia et al., IEEE Electron Device Letters), and +0.12 V for 0.56 nm of its oxide (Zheng et al., IEEE Transactions on Electron Devices, 2022). No measured shift was compared for Be.", "limits": "There is no silicon channel, gate metal or fixed charge, and the layer was put at the interface by hand. The potentials have no explicit long-range electrostatics. PET-MAD's energies favour large dipoles more than r²SCAN's do, so it probably exaggerates differences between layers. The slab's free faces can set its gap. The melt's height is fixed by an assumed volume for each oxide, which the added thickness mostly repeats.", "note": "This is one small glass. Its step scatters from glass to glass by 0.6 to 1.2 V, depending on the layer, so only the mean of many is a prediction. A state's shares are as the DFT code divides it among the atoms, and another division would give other shares.", "zero_of_the_shifts": "The blank only adds HfO₂ to HfO₂, which should shift nothing, yet its vacuum step lies 0.21 ± 0.05 V from that of the stack with no layer, for an unknown cause. So the zero of these shifts is unsure by about that much, and those from the blank were mostly more negative than the measured ones.", "threshold_shift_of_all_cells_V": {"mean": 0.135, "standard_error": 0.071, "cells": 126, "mean_from_the_stack_with_no_layer": 0.341}, "r2SCAN": {"vacuum_step_hafnia_less_silica_eV": -2.536, "slab_gap_eV": 3.795, "highest_filled_state_shares": {"Si": 0.04, "O": 0.95, "Hf": 0.0, "Al": 0.01, "Be": 0.01}, "lowest_empty_state_shares": {"Si": 0.0, "O": 0.4, "Hf": 0.6, "Al": 0.0, "Be": 0.0}, "threshold_shift_V": 0.563, "largest_force_left_eV_per_angstrom": 0.076, "dopants": {"Al": {"effective_coordination_number": 4.39, "oxygen_bond_angstrom": 1.819, "share_of_its_oxygens_on_Si": 0.44, "share_of_its_oxygens_on_Hf": 0.67}, "Be": {"effective_coordination_number": 2.9, "oxygen_bond_angstrom": 1.578, "share_of_its_oxygens_on_Si": 0.5, "share_of_its_oxygens_on_Hf": 0.5}}, "Si_O_Si_bridges": 43, "oxygens_on_one_Si": 10, "O_O_bonds": 0}, "structure_from_the_learned_potentials": {"cell_angstrom": [10.5, 10.5, 27.0], "elements": "Si O O O O O Si Si Si O O Si O O O O Si O Si O O Si Si O O O Si O O Si O O Si Si O Si O Si O O Si Si Si O O O O O Si O O O O O O O O O Si O O O Si O Si O Si O O O Si O Hf Hf Hf O O O O O O O O O O O O Hf Hf Hf O O Hf Hf Hf O Hf Hf O Hf Hf O O O O O Hf O O O Hf Hf O Hf O O O Hf O Hf O O O O O O O O Hf O O O O O O Hf Hf Hf O Hf O O O O O O O Al Be O O Be Al", "tags": "111000101110100101011000000101000111100011001001010100101011011010010101222211222112211111121122212121211122111121112212211112222212212122211122111111111", "positions_angstrom": [[8.628, 4.585, 10.963], [9.225, 5.442, 9.761], [0.983, 9.758, 12.5], [1.648, 9.165, 5.62], [3.771, 7.743, 5.243], [7.476, 1.032, 5.884], [2.192, 3.795, 13.768], [8.667, 5.42, 8.297], [5.013, 4.322, 12.717], [8.947, 0.081, 12.132], [4.992, 3.441, 11.329], [5.131, 8.196, 6.03], [9.717, 8.145, 11.437], [7.151, 5.95, 8.177], [3.136, 3.356, 7.186], [6.382, 4.145, 13.559], [9.757, 3.975, 6.274], [7.297, 3.829, 10.364], [4.71, 3.02, 7.158], [1.216, 1.865, 11.772], [1.593, 3.913, 9.676], [0.182, 9.459, 6.236], [2.316, 7.725, 5.939], [6.136, 0.165, 7.906], [9.752, 8.157, 5.899], [8.655, 4.036, 7.463], [6.038, 0.501, 6.346], [6.176, 9.886, 14.51], [9.465, 2.635, 5.469], [0.96, 3.345, 11.171], [4.958, 1.707, 6.22], [1.26, 6.576, 5.52], [10.224, 6.617, 6.084], [4.763, 8.838, 10.576], [3.793, 3.852, 13.654], [5.963, 2.894, 10.147], [4.234, 7.431, 16.294], [5.891, 5.716, 7.188], [1.317, 1.88, 8.487], [0.708, 3.971, 6.991], [5.886, 0.074, 9.489], [4.35, 7.292, 13.11], [0.189, 0.71, 8.646], [9.818, 6.382, 7.656], [7.712, 8.168, 13.084], [0.458, 9.828, 7.812], [9.933, 0.17, 5.521], [6.482, 1.357, 10.274], [9.016, 1.282, 6.237], [6.174, 7.673, 18.021], [6.062, 6.858, 6.014], [10.475, 0.04, 10.099], [9.345, 1.273, 7.858], [4.539, 5.926, 8.079], [3.805, 7.691, 9.917], [2.402, 7.455, 7.549], [8.335, 5.78, 12.032], [9.585, 5.311, 5.346], [10.135, 9.747, 11.491], [1.566, 4.311, 12.36], [4.741, 8.423, 7.6], [4.319, 10.327, 10.021], [8.934, 7.228, 12.544], [5.104, 2.772, 8.702], [6.758, 8.423, 14.331], [5.697, 9.625, 5.523], [1.774, 3.389, 8.056], [9.811, 3.525, 11.258], [5.662, 4.224, 6.588], [4.608, 5.877, 12.364], [3.788, 7.325, 8.356], [6.319, 9.078, 10.055], [4.375, 4.574, 21.318], [7.876, 9.826, 21.336], [6.125, 1.909, 20.221], [7.875, 0.794, 19.943], [2.574, 7.315, 18.142], [9.499, 2.18, 18.102], [6.127, 8.532, 21.705], [4.376, 3.32, 19.733], [7.879, 8.575, 19.75], [7.79, 2.595, 16.024], [1.927, 2.286, 14.308], [6.123, 5.721, 21.75], [6.122, 0.475, 21.757], [2.84, 2.096, 18.032], [6.148, 2.277, 18.035], [2.706, 6.047, 16.294], [4.108, 8.797, 17.669], [6.051, 6.24, 16.394], [6.167, 4.847, 17.913], [4.375, 0.793, 19.936], [9.914, 5.465, 15.235], [0.961, 3.243, 17.698], [4.375, 9.828, 21.332], [0.875, 0.794, 19.936], [0.875, 4.575, 21.323], [7.925, 3.795, 17.63], [4.378, 8.573, 19.749], [6.202, 0.993, 15.704], [7.874, 4.573, 21.321], [0.875, 6.981, 16.173], [2.625, 0.478, 21.754], [9.328, 3.952, 14.196], [5.59, 7.248, 14.246], [2.509, 4.587, 17.632], [2.627, 7.163, 20.23], [9.622, 3.282, 21.696], [0.893, 1.614, 16.52], [9.963, 0.912, 14.335], [4.506, 3.446, 17.547], [0.798, 8.362, 17.588], [9.628, 8.534, 21.706], [8.013, 8.717, 17.581], [1.597, 4.824, 14.947], [7.595, 0.074, 16.867], [7.876, 6.049, 19.938], [9.624, 1.912, 20.225], [4.484, 2.199, 15.864], [9.627, 7.165, 20.231], [2.627, 5.722, 21.751], [2.306, 9.742, 17.261], [9.885, 9.693, 16.987], [9.502, 7.441, 18.135], [9.988, 4.484, 17.149], [2.626, 3.282, 21.688], [0.871, 3.321, 19.739], [9.626, 0.477, 21.757], [2.625, 1.911, 20.219], [7.875, 3.322, 19.736], [2.29, 10.322, 14.432], [9.625, 5.722, 21.751], [0.877, 6.046, 19.937], [2.896, 7.687, 13.69], [0.876, 8.572, 19.749], [9.462, 1.042, 16.286], [0.875, 9.828, 21.332], [6.126, 7.164, 20.229], [6.124, 3.28, 21.69], [2.818, 0.911, 16.045], [4.5, 4.96, 16.06], [7.875, 5.336, 16.075], [4.377, 6.047, 19.932], [2.625, 8.534, 21.703], [4.755, 8.538, 12.147], [4.683, 10.375, 16.663], [7.431, 7.944, 15.781], [7.727, 3.284, 14.262], [8.664, 0.813, 13.373], [7.401, 1.561, 13.929], [9.803, 6.872, 13.861], [2.08, 9.049, 13.521], [1.115, 0.954, 13.348]]}, "structure_after_r2SCAN": {"cell_angstrom": [10.5, 10.5, 27.0], "elements": "Si O O O O O Si Si Si O O Si O O O O Si O Si O O Si Si O O O Si O O Si O O Si Si O Si O Si O O Si Si Si O O O O O Si O O O O O O O O O Si O O O Si O Si O Si O O O Si O Hf Hf Hf O O O O O O O O O O O O Hf Hf Hf O O Hf Hf Hf O Hf Hf O Hf Hf O O O O O Hf O O O Hf Hf O Hf O O O Hf O Hf O O O O O O O O Hf O O O O O O Hf Hf Hf O Hf O O O O O O O Al Be O O Be Al", "tags": "111000101110100101011000000101000111100011001001010100101011011010010101222211222112211111121122212121211122111121112212211112222212212122211122111111111", "positions_angstrom": [[8.598, 4.595, 10.927], [9.249, 5.43, 9.749], [0.896, 9.798, 12.468], [1.648, 9.165, 5.62], [3.771, 7.743, 5.243], [7.476, 1.032, 5.884], [2.095, 3.996, 13.664], [8.667, 5.42, 8.297], [4.922, 4.554, 12.592], [8.86, 0.091, 12.077], [4.917, 3.597, 11.259], [5.131, 8.196, 6.03], [9.634, 8.193, 11.271], [7.151, 5.95, 8.177], [3.136, 3.356, 7.186], [6.285, 4.392, 13.438], [9.757, 3.975, 6.274], [7.268, 3.835, 10.355], [4.71, 3.02, 7.158], [1.248, 1.942, 11.659], [1.57, 3.965, 9.635], [0.182, 9.459, 6.236], [2.316, 7.725, 5.939], [6.136, 0.165, 7.906], [9.752, 8.157, 5.899], [8.655, 4.036, 7.463], [6.038, 0.501, 6.346], [6.13, 10.163, 14.203], [9.465, 2.635, 5.469], [0.912, 3.411, 11.093], [4.958, 1.707, 6.22], [1.26, 6.576, 5.52], [10.224, 6.617, 6.084], [4.557, 8.971, 10.532], [3.681, 4.164, 13.532], [5.911, 2.937, 10.149], [4.172, 7.79, 16.115], [5.891, 5.716, 7.188], [1.317, 1.88, 8.487], [0.708, 3.971, 6.991], [5.788, 0.133, 9.471], [4.201, 7.468, 13.033], [0.189, 0.71, 8.646], [9.818, 6.382, 7.656], [7.527, 8.245, 12.806], [0.458, 9.828, 7.812], [9.933, 0.17, 5.521], [6.359, 1.384, 10.335], [9.016, 1.282, 6.237], [6.112, 8.062, 17.799], [6.062, 6.858, 6.014], [10.462, 0.084, 10.098], [9.345, 1.273, 7.858], [4.539, 5.926, 8.079], [3.724, 7.73, 9.902], [2.402, 7.455, 7.549], [8.274, 5.826, 11.95], [9.585, 5.311, 5.346], [10.065, 9.775, 11.443], [1.429, 4.444, 12.263], [4.741, 8.423, 7.6], [4.173, 10.424, 9.869], [8.801, 7.327, 12.371], [5.104, 2.772, 8.702], [6.675, 8.68, 14.078], [5.697, 9.625, 5.523], [1.774, 3.389, 8.056], [9.752, 3.502, 11.225], [5.662, 4.224, 6.588], [4.544, 6.115, 12.211], [3.788, 7.325, 8.356], [6.148, 9.155, 10.133], [4.289, 4.993, 21.076], [7.789, 10.245, 21.095], [6.038, 2.328, 19.98], [7.789, 1.213, 19.702], [2.48, 7.698, 17.896], [9.397, 2.552, 17.86], [6.04, 8.951, 21.464], [4.29, 3.74, 19.492], [7.792, 8.994, 19.509], [7.65, 2.919, 15.811], [1.948, 2.447, 14.144], [6.036, 6.14, 21.509], [6.035, 0.894, 21.516], [2.762, 2.481, 17.792], [6.065, 2.668, 17.846], [2.632, 6.433, 16.023], [4.026, 9.171, 17.443], [5.972, 6.596, 16.195], [6.064, 5.219, 17.701], [4.289, 1.212, 19.694], [9.816, 5.761, 15.098], [0.891, 3.664, 17.449], [4.288, 10.247, 21.092], [0.788, 1.214, 19.695], [0.788, 4.994, 21.082], [7.811, 4.14, 17.408], [4.291, 8.992, 19.508], [6.119, 1.284, 15.401], [7.787, 4.992, 21.08], [0.788, 7.333, 15.935], [2.538, 0.897, 21.512], [9.286, 4.207, 14.089], [5.486, 7.516, 14.096], [2.444, 4.98, 17.403], [2.54, 7.582, 19.989], [9.535, 3.701, 21.455], [0.801, 2.006, 16.316], [9.955, 1.185, 14.125], [4.423, 3.82, 17.299], [0.714, 8.736, 17.342], [9.542, 8.953, 21.465], [7.934, 9.094, 17.329], [1.471, 4.985, 14.86], [7.499, 0.423, 16.597], [7.789, 6.468, 19.696], [9.538, 2.331, 19.984], [4.43, 2.531, 15.649], [9.54, 7.584, 19.99], [2.54, 6.141, 21.51], [2.232, 10.138, 17.11], [9.805, 10.075, 16.748], [9.428, 7.835, 17.901], [9.873, 4.893, 17.034], [2.54, 3.701, 21.447], [0.784, 3.74, 19.498], [9.54, 0.896, 21.516], [2.539, 2.33, 19.978], [7.788, 3.741, 19.495], [2.221, 10.476, 14.336], [9.538, 6.141, 21.51], [0.79, 6.465, 19.696], [2.758, 7.704, 13.767], [0.789, 8.991, 19.508], [9.385, 1.412, 16.051], [0.788, 10.248, 21.091], [6.039, 7.583, 19.988], [6.037, 3.699, 21.449], [2.739, 1.264, 15.855], [4.423, 5.327, 15.822], [7.784, 5.662, 15.864], [4.29, 6.466, 19.691], [2.539, 8.953, 21.462], [4.35, 8.804, 12.12], [4.62, 10.695, 16.379], [7.367, 8.277, 15.54], [7.675, 3.572, 14.079], [8.66, 1.049, 13.172], [7.422, 1.85, 13.693], [9.665, 7.137, 13.718], [1.974, 9.15, 13.508], [1.104, 1.067, 13.215]]}, "run_times": ["melt and quench of 2 cells with the learned potential PET-MAD, 64 runs (153 atoms): 2,022 to 5,559 s each on 4 vCPUs (AMD EPYC, Intel Xeon).", "r²SCAN relaxation, 128 runs (153 atoms): 87 to 717 s each on 16 vCPUs (AMD EPYC, Intel Xeon).", "HSE06 single point, 4 runs (153 atoms): 352 to 826 s each on 16 vCPUs (AMD EPYC, Intel Xeon)."]}